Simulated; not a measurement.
{"formula": "LaZn2Ga2", "space_group": "I4/mmm", "property": "orbital make-up of the electronic states", "method": {"name": "r²SCAN, with Löwdin's projections of the states", "program": "our DFT code", "known_error": "In our tests on 61 crystals, our DFT code and VASP agreed within 0.05 eV on a centre and 1 point on a share nine times in ten, but another choice of orbitals often changes a share by 10 to 60% of itself, and typically moves a centre by 0.1 eV, or by 0.3 for an early metal's d and 0.7 for a metal's p."}, "notes": ["Our DFT code projects the states on free atoms' orbitals, made orthogonal by Löwdin's method, and our own script averages over energy, so counts and shares are approximate.", "A shell's centre is the mean energy of the middle 80% of its filled states, over all its element's atoms, and its marks are the means around their 10% and 90% points. Its count includes its share of the bonds, so a formally empty shell has one too.", "In our tests against measurement (in arXiv:1505.05245 and arXiv:2007.11150), r²SCAN put the d states of Zn and Cd 1.6 to 3.2 eV too high.", "Energies are from the Fermi level, and states are counted down to −12 eV, or −17 for La 5d, Zn 3d, Ga 4s and Ga 4p. A shell may have gaps between its marks, so its centre is a mean and needn't be a level. Weight in a distant band can pull a mark far out, and the centre too.", "Densities of states are of both spins, and are converged to about 5%, except beside narrow peaks and in dips. Those at the Fermi level are averaged over about 0.1 eV, so beside a steep edge they take in its tail.", "The rest of the states lies in shells that aren't named, such as most elements' outer s, or in no orbital, as between the atoms. Most metals' empty p shells aren't projected on, so their neighbours' counts and shares take in part of that weight.", "The d shell of La is wide enough to take in part of the neighbours' states, so its weight in the filled states and at the Fermi level can be too high.", "The f shell of La is empty in the free atom, so its count is mixed in from other states, and its weight in the filled states and at the Fermi level depends much on the projection."], "structure": {"cell": {"a": 4.284, "c": 10.613}, "sites": [["La", "2a", 0, 0, 0], ["Zn", "4d", 0, 0.5, 0.25], ["Ga", "4e", 0, 0, 0.3818]], "relaxed_in": "r²SCAN", "starting_structure": "a calculated one from the Alexandria database"}, "values": {"filled_shells": {"La 5d": {"electrons_per_atom": 2.4, "centre_eV": -2.31, "lower_mark_eV": -7.2, "upper_mark_eV": -0.4}, "La 4f": {"electrons_per_atom": 0.2, "centre_eV": -1.58, "lower_mark_eV": -5.0, "upper_mark_eV": -0.2}, "Zn 3d": {"electrons_per_atom": 9.9, "centre_eV": -7.5, "lower_mark_eV": -7.9, "upper_mark_eV": -7.2}, "Ga 4s": {"electrons_per_atom": 1.3, "centre_eV": -6.69, "lower_mark_eV": -8.9, "upper_mark_eV": -2.4}, "Ga 4p": {"electrons_per_atom": 2.8, "centre_eV": -2.65, "lower_mark_eV": -6.8, "upper_mark_eV": -0.7}}, "states_at_the_fermi_level_per_eV_per_atom": 0.27, "mean_states_per_eV_per_atom_in_ranges_from_the_fermi_level": {"−1.5 to 0 eV": 0.49, "−0.3 to 0 eV": 0.29, "0 to 0.3 eV": 0.24, "0 to 1.5 eV": 0.32}, "shares_at_the_fermi_level_percent": {"Ga 4p": 42, "La 5d": 35, "La 4f": 6, "Ga 4s": 3, "Zn 3d": 2, "the rest": 12}, "states_at_the_fermi_level_per_eV_per_atom_of_its_element": {"La 5d": 0.47, "La 4f": 0.083, "Zn 3d": 0.01, "Ga 4s": 0.022, "Ga 4p": 0.28}}, "ground_state": {"method": "r²SCAN", "program": "our DFT code", "energy_above_hull_meV_per_atom": 0, "magnetic_order": "none"}, "notes_on_the_results": {"notes": ["Within 1.5 eV of the Fermi level the density of states, per eV and atom and averaged over about 0.1 eV, is highest (0.80) at −1.40 eV. It stays above half of that from −1.83 to −0.68 eV, which reaches beyond those 1.5 eV. Within 1.5 eV of the Fermi level it is lowest (0.17) at +0.35 eV."]}, "run_times": {"this_property": ["Our DFT code, r²SCAN single point with density of states (5 atoms, 9×9×9 k-mesh, 17×17×17 k-mesh for the density of states): 29 s on 4 vCPUs (AMD EPYC)."]}}